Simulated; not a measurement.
{"formula": "Ho2Cr2C3", "space_group": "C2/m", "property": "magnetic ground state among collinear orders", "method": {"name": "r²SCAN", "program": "our DFT code", "known_error": "On metals of V to Ni other than oxides and halides in our tests, it told rightly whether a magnet has a net moment or is an antiferromagnet in 82 of 96, made strong magnets' net moments 14% too large on average, and gave moments to 13 of 22 that have no magnetic order. Its competing phases and elements may have used one too. Put on one zero, their energies agreed within 0.13 meV per atom in nine of ten, but about one magnetic run in fifty ended in another state."}, "notes": ["The moments are spins alone, and a site's is that within a sphere whose radius is about 0.4 of its atom's shortest bond.", "A label such as C1 counts that element's sites, in the structure's order.", "Ho is calculated as trivalent, with its 4f electrons held in the core, so their moment and levels are left out. Its PAW file is pslibrary's, regenerated with an added f projector that was set by agreement with VASP.", "r²SCAN can give a metal moments that are too large, or that the real one lacks, and can choose the wrong order."], "caution": "Some of these results are doubtful; see the notes after them.", "structure": {"cell": {"a": 10.382, "b": 3.369, "c": 5.51, "beta": 105.88}, "sites": [["Ho", "4i", 0.3937, 0, 0.6832], ["Cr", "4i", 0.1559, 0, 0.8886], ["C", "2a", 0, 0, 0], ["C", "4i", 0.2857, 0, 0.2305]], "relaxed_in": "r²SCAN", "starting_structure": "a calculated one from the Materials Project"}, "values": {"magnetic_order_without_4f_moments": "antiferromagnetic", "kind_of_order_is_decided_in_this_method": true, "net_moment_without_4f_moments_μB_per_formula_unit": 0.0, "site_moments_without_4f_moments_μB": {"Cr": [0.75, -0.75], "C1": [0.09, -0.09], "C2": [0.04, -0.04]}, "list_of_orders": [{"order": "spins opposed in all of the Cr–Cr pairs at 2.62 Å, all at 4.61 Å and all at 5.43 Å", "energy_meV_per_magnetic_atom": -4.7}, {"order": "the ground state's order (spins opposed in all of the Cr–Cr pairs at 2.62 Å, none at 4.61 Å and all at 5.43 Å)", "energy_meV_per_magnetic_atom": -4.6}, {"order": "parallel spins", "energy_meV_per_magnetic_atom": 0}, {"order": "spins opposed in none of the Cr–Cr pairs at 2.62 Å, all at 4.61 Å and none at 5.43 Å (0.6 μB on Cr)", "energy_meV_per_magnetic_atom": 10.4}]}, "measured": ["The measured magnetic order of its Ho atoms is antiferromagnetic, with commensurate and incommensurate orders coexisting, at 1.6 K, by neutron diffraction, on a powder (Reehuis et al., Journal of Magnetism and Magnetic Materials, 2002). The calculation holds the 4f electrons of Ho in the core, and so leaves out their moments.", "A real order can be non-collinear, or repeat over a longer distance than any of the few arrangements that are calculated."], "ground_state": {"method": "r²SCAN", "program": "our DFT code", "energy_above_hull_meV_per_atom": 0}, "notes_on_the_results": {"notes": ["By their coarse meshes of k-points, the list's energies can be several meV off.", "Spins are opposed in all of the Cr–Cr pairs at 2.62 Å and in none at 3.37 Å. The spins form alternating (101) layers, 2.1 Å apart.", "This is the lowest state found from 19 collinear starts. The list's distances and energies, per Cr, are from rougher runs with fewer k-points, on the structure relaxed from parallel spins. With the two compared states relaxed and with the full k-points, this state lies 7.2 meV per Cr below parallel spins. The order that is lowest in the list ends 0.8 meV per Cr above this one. The list leaves out further states, from +15.5 up."]}}